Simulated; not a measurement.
{"series": "Ti(C2H5)CpCl2* → TiCpCl2* + C2H5* (Cp is cyclopentadienyl, C5H5), on the clean faces of conductors", "what_changes": "the face", "about": "These values are gathered from the members' own records, and the series may have further members that aren't given here. A pair of members is compared in the methods that have both. The methods disagree on it if two put it in opposite orders, each by more than any stated margin, and it's otherwise too close to tell if one is within that margin. Signs are counted likewise. A percentage is null where the mean size is within the margin. Agreement between methods doesn't show that they're right.", "quantities": [{"quantity": "the reaction's energy, in eV", "methods_and_checks": ["Plane-wave PAW DFT. rev-vdW-DF2 made the structures and vibrations, from starts that learned potentials proposed, and r²SCAN+rVV10, optB88-vdW and RPBE are single points on those structures. optB88-vdW is close kin to rev-vdW-DF2, so their agreement shows little, and RPBE has no dispersion, so it binds large fragments too weakly. A star marks what is adsorbed. Each fragment is alone in its cell on a clean face, where a film that grows is crowded and rough. Energies are electronic, with no zero-point energy unless they say so. Against 9 binding energies of H, O and small molecules on Ru, Rh and Ir, derived from measurements, the mean absolute error was 0.33 eV (29% of the mean size) in rev-vdW-DF2, 0.49 (43%) in r²SCAN+rVV10, 0.33 (29%) in optB88-vdW and 0.29 (25%) in RPBE. In rev-vdW-DF2, all of them were too strong. RPBE's error is mostly that of NH₃ and two alkanes, which it binds too weakly or not at all. In rev-vdW-DF2, 7 differences between them of over 0.2 eV (0.61 on average) were 25% off, and 100% had the right sign. So rev-vdW-DF2 missed our pass mark (0.2 eV and 25%, with differences under 50% off and 85% right in sign). Trends between faces are barely tested. No measured case had a halogen, a precursor or a large ligand, or was on Mo or a compound. In all 26 whole reactions that were checked against tabulated enthalpies (of metal halides, carbonyls and RuO₄), all four methods put the way from the gaseous precursor to the film too far uphill, by a mean 1.6 to 1.9 eV a molecule (47% to 57% of the mean size). Their spread doesn't show this error, and how it's shared among the steps is unknown."], "members": [{"member": "Al₃Ti(110)", "note": "Ti(C2H5)CpCl2* is 0.31 eV higher in rev-vdW-DF2 in the lowest pose found with no bond past the usual limit. TiCpCl2* has a moment in r²SCAN+rVV10 that differs from rev-vdW-DF2's by over 2 μB, so that energy may include the slab's own magnetism.", "rev-vdW-DF2": -0.64, "r²SCAN+rVV10": -0.82, "optB88-vdW": -0.66, "RPBE": -1.07}, {"member": "γ-TiAl(110)", "note": "TiCpCl2* has a moment, but r²SCAN+rVV10 would make the whole slab a magnet. So that method ran without spin, and its energy includes rev-vdW-DF2's change with spin, of -0.02 eV. TiCpCl2* has a moment in RPBE that differs from rev-vdW-DF2's by over 2 μB, so that energy may include the slab's own magnetism.", "rev-vdW-DF2": -0.6, "r²SCAN+rVV10": -0.57, "optB88-vdW": -0.61, "RPBE": -1.0}], "agreement": {"margin": 0.05, "all methods but RPBE": {"on_each_member's_sign": {"agree": 2, "disagree": 0}, "on_each_pair's_order": {"agree": 0, "disagree": 0, "too_close_to_tell": 1}}, "all methods": {"on_each_member's_sign": {"agree": 2, "disagree": 0}, "on_each_pair's_order": {"agree": 0, "disagree": 0, "too_close_to_tell": 1}}, "r²SCAN+rVV10 against rev-vdW-DF2": {"on_each_member's_sign": {"agree": 2, "disagree": 0}, "on_each_pair's_order": {"agree": 0, "disagree": 0, "too_close_to_tell": 1}, "mean_difference": -0.075, "mean_absolute_difference_as_percent_of_the_mean_size": 16.9, "mean_absolute_difference_in_changes_between_members_as_percent_of_their_mean_size": null}, "optB88-vdW against rev-vdW-DF2": {"on_each_member's_sign": {"agree": 2, "disagree": 0}, "on_each_pair's_order": {"agree": 0, "disagree": 0, "too_close_to_tell": 1}, "mean_difference": -0.015, "mean_absolute_difference_as_percent_of_the_mean_size": 2.4, "mean_absolute_difference_in_changes_between_members_as_percent_of_their_mean_size": null}, "RPBE against rev-vdW-DF2": {"on_each_member's_sign": {"agree": 2, "disagree": 0}, "on_each_pair's_order": {"agree": 0, "disagree": 0, "too_close_to_tell": 1}, "mean_difference": -0.415, "mean_absolute_difference_as_percent_of_the_mean_size": 66.9, "mean_absolute_difference_in_changes_between_members_as_percent_of_their_mean_size": null}}}, {"quantity": "the barrier, as the rise from the reactants to the highest of them, the top and the products, in eV", "methods_and_checks": ["Plane-wave PAW DFT. rev-vdW-DF2 made the structures and vibrations, from starts that learned potentials proposed, and r²SCAN+rVV10, optB88-vdW and RPBE are single points on those structures. optB88-vdW is close kin to rev-vdW-DF2, so their agreement shows little, and RPBE has no dispersion, so it binds large fragments too weakly. A star marks what is adsorbed. Each fragment is alone in its cell on a clean face, where a film that grows is crowded and rough. Energies are electronic, with no zero-point energy unless they say so. Against 15 barriers of small molecules on Ru, Rh, Ir and NiAl, derived from measurements (three are those of functionals that match molecular beams, one of them RPBE), the mean absolute error was 0.41 eV (46% of the mean size) in rev-vdW-DF2, 0.50 (55%) in r²SCAN+rVV10, 0.35 (39%) in optB88-vdW and 0.16 (18%) in RPBE. On average rev-vdW-DF2 put the 7 from the gas 0.56 eV (77%) too low, the 5 splittings on the surface 0.29 eV (31%) too low and the 3 recombinations 0.28 eV (22%) too high. In rev-vdW-DF2, 29 differences between them of over 0.2 eV (0.87 on average) were 58% off, and 86% had the right sign. So rev-vdW-DF2 missed our pass mark (0.2 eV and 25%, with differences under 50% off and 85% right in sign). RPBE met it. Trends between faces are barely tested. No measured case had a halogen, a precursor or a large ligand, or was on Mo or a silicide. In all 26 whole reactions that were checked against tabulated enthalpies (of metal halides, carbonyls and RuO₄), all four methods put the way from the gaseous precursor to the film too far uphill, by a mean 1.6 to 1.9 eV a molecule (47% to 57% of the mean size). Their spread doesn't show this error, and how it's shared among the steps is unknown."], "members": [{"member": "Al₃Ti(110)", "note": "In DFT a rough band between a minimum of the reactants and one of the products showed no saddle above both, so the top is the highest minimum on it. Ti(C2H5)CpCl2* is 0.31 eV higher in rev-vdW-DF2 in the lowest pose found with no bond past the usual limit. TiCpCl2* has a moment in r²SCAN+rVV10 that differs from rev-vdW-DF2's by over 2 μB, so that energy may include the slab's own magnetism. The top has a moment in r²SCAN+rVV10 that differs from rev-vdW-DF2's by over 2 μB, so that energy may include the slab's own magnetism.", "rev-vdW-DF2": 0.41, "r²SCAN+rVV10": 0.39, "optB88-vdW": 0.37, "RPBE": 0.28}, {"member": "γ-TiAl(110)", "note": "TiCpCl2* has a moment, but r²SCAN+rVV10 would make the whole slab a magnet. So that method ran without spin, and its energy includes rev-vdW-DF2's change with spin, of -0.02 eV. TiCpCl2* has a moment in RPBE that differs from rev-vdW-DF2's by over 2 μB, so that energy may include the slab's own magnetism. The top has a moment, but r²SCAN+rVV10 would make the whole slab a magnet. So that method ran without spin, and its energy includes rev-vdW-DF2's change with spin, of -0.01 eV. The top has a moment in RPBE that differs from rev-vdW-DF2's by over 2 μB, so that energy may include the slab's own magnetism. The top had the program's warning on its electronic state: unconfirmed state.", "rev-vdW-DF2": 0.72, "r²SCAN+rVV10": 0.81, "optB88-vdW": 0.73, "RPBE": 0.58}], "agreement": {"margin": 0.05, "all methods but RPBE": {"on_each_member's_sign": {"agree": 2, "disagree": 0}, "on_each_pair's_order": {"agree": 1, "disagree": 0}}, "all methods": {"on_each_member's_sign": {"agree": 2, "disagree": 0}, "on_each_pair's_order": {"agree": 1, "disagree": 0}}, "r²SCAN+rVV10 against rev-vdW-DF2": {"on_each_member's_sign": {"agree": 2, "disagree": 0}, "on_each_pair's_order": {"agree": 1, "disagree": 0}, "mean_difference": 0.035, "mean_absolute_difference_as_percent_of_the_mean_size": 9.7, "mean_absolute_difference_in_changes_between_members_as_percent_of_their_mean_size": 35.5}, "optB88-vdW against rev-vdW-DF2": {"on_each_member's_sign": {"agree": 2, "disagree": 0}, "on_each_pair's_order": {"agree": 1, "disagree": 0}, "mean_difference": -0.015, "mean_absolute_difference_as_percent_of_the_mean_size": 4.4, "mean_absolute_difference_in_changes_between_members_as_percent_of_their_mean_size": 16.1}, "RPBE against rev-vdW-DF2": {"on_each_member's_sign": {"agree": 2, "disagree": 0}, "on_each_pair's_order": {"agree": 1, "disagree": 0}, "mean_difference": -0.135, "mean_absolute_difference_as_percent_of_the_mean_size": 23.9, "mean_absolute_difference_in_changes_between_members_as_percent_of_their_mean_size": 3.2}}}]}